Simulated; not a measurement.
{"formula": "Ba2Ti2O5", "space_group": "Imma", "property": "band gap", "method": {"name": "HSE06, without phonons or spin–orbit coupling", "program": "dft", "known_error": "In our tests HSE06 and r²SCAN disagreed on which magnets are half-metals, as on Co₂MnSi and Co₂FeSi, and we have no test of one spin's gap against measurement."}, "notes": ["HSE06 exaggerates a metal's splitting of the spins, and can make a half-metal of one that really has no such gap, or no moments.", "The calculation keeps the crystal's symmetry, so it could miss a gap that needs orbitals or charges to order, or atoms to pair.", "The remaining notes are on the crystal's structure and ground state.", "r²SCAN+U can choose the wrong magnetic order, or give one to a crystal that really has none.", "A U can give moments to a compound with one d electron that really has none, as it does the metal SrVO₃, and VO₂, whose ions really pair."], "caution": "The crystal's structure or ground state is in some doubt; see the notes after the results.", "values": {"band_gap_eV": 0.0, "gap_of_one_spin_eV": 3.84, "sizes_of_the_largest_moments_within_atomic_spheres_μB": {"Ti": 0.62}}, "structure": {"cell": {"a": 5.77, "b": 16.023, "c": 5.843}, "sites": [["Ba", "8h", 0, 0.1164, 0.5033], ["Ti", "4a", 0, 0, 0], ["Ti", "4e", 0, 0.25, 0.0403], ["O", "4c", 0.25, 0.25, 0.25], ["O", "8g", 0.25, 0.0046, 0.25], ["O", "8h", 0, 0.1335, 0.9713]], "relaxed_in": "r²SCAN+U (U = 1.4 eV on Ti)", "starting_structure": "a calculated one from the Open Quantum Materials Database"}, "ground_state": {"method": "r²SCAN+U", "program": "dft", "energy_above_hull_meV_per_atom": 48, "band_gap_eV": 0.0, "magnetic_order": "ferromagnetic"}, "notes_on_the_results": {"notes": ["The valence and conduction bands overlap, by at least 0.03 eV.", "It is a half-metal in HSE06: the minority spin has a gap of 3.84 eV, with the Fermi level about 3.4 eV above the gap's lower edge.", "In r²SCAN+U it is a half-metal too.", "The remaining notes are on the crystal's structure and ground state.", "The lowest calculated mixture of competing phases rests on the fitted energy of Ti, with which that metal's compounds are usually off by 0.1 eV for each of its atoms, and seldom by over 0.3. Alloys and other metal-rich compounds of Ti are left out in r²SCAN+U, and one of them might lower the mixture.", "The crystal comes out as a metal with its U, which suits insulators: a U favours moments, and an order of charges or orbitals that would open a gap can be missed."]}, "run_times": {"this_property": ["HSE06 single point with band energies, 2 runs (18 atoms, 64 k-points, bands at 9 k-points, spin-polarised): 73 to 90 s each on 16 vCPUs (AMD EPYC).", "PBEsol+U single point, 2 runs (18 atoms, 9 k-points, spin-polarised): 8 s each on 4 vCPUs (AMD EPYC).", "PBEsol+U search for the lowest filling of the orbitals (18 atoms, 9 k-points, spin-polarised, light settings): 79 s on 4 vCPUs (AMD EPYC).", "Together these used 50 vCPU-minutes."]}}